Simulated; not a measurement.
{"formula": "Fe6CN2", "space_group": "C2/m", "property": "magnetic ground state among collinear orders", "method": {"name": "r²SCAN", "program": "dft", "known_error": "On metals of V to Ni other than oxides and halides in our tests, it told rightly whether a magnet has a net moment or is an antiferromagnet in 82 of 96, made strong magnets' net moments 14% too large on average, and gave moments to 13 of 22 that have no magnetic order. Its competing phases and elements may have used any of our builds. Put on one zero, their energies agreed within 0.13 meV per atom in nine of ten, but about one magnetic run in fifty ended in another state."}, "notes": ["The moments are spins alone, and a site's is that within a sphere whose radius is about 0.4 of its atom's shortest bond.", "A label such as Fe2 counts that element's sites, in the structure's order.", "Moments that are too large can reverse the polarisation's sign, as they do in iron.", "In our tests r²SCAN made most magnetic metals' net moments too large, a few by over half. A weak moment can be several times too large, and even a large one may not be real."], "caution": "Some of these results are doubtful; see the notes after them.", "values": {"magnetic_order": "ferrimagnetic", "kind_of_order_is_decided_in_this_method": true, "net_moment_μB_per_formula_unit": 5.24, "magnetisation_T": 0.68, "site_moments_μB": {"Fe2": 2.53, "Fe1": -2.49, "C": -0.04}, "spin_polarisation_at_fermi_level_percent": -7, "list_of_orders": [{"order": "spins opposed in none of the Fe–Fe pairs at 2.54 Å, none at 2.60 Å, 1/5 at 2.79 Å, all at 2.84 Å and all at 3.96 Å", "energy_meV_per_magnetic_atom": -12.2}, {"order": "the ground state's order (spins opposed in none of the Fe–Fe pairs at 2.54 Å, 2/3 at 2.60 Å, 53% at 2.79 Å, 2/3 at 2.84 Å and 2/3 at 3.96 Å)", "energy_meV_per_magnetic_atom": -3.7}, {"order": "parallel spins", "energy_meV_per_magnetic_atom": 0}, {"order": "spins opposed in none of the Fe–Fe pairs at 2.54 Å, 2/3 at 2.60 Å, 73% at 2.79 Å, 1/3 at 2.84 Å and 1/3 at 3.96 Å", "energy_meV_per_magnetic_atom": 1.0}]}, "structure": {"cell": {"a": 4.749, "b": 8.697, "c": 4.351, "beta": 90.86}, "sites": [["Fe", "4i", 0.3477, 0, 0.7586], ["Fe", "8j", 0.1598, 0.1753, 0.2352], ["C", "2a", 0, 0, 0], ["N", "4h", 0, 0.3394, 0.5]], "relaxed_in": "r²SCAN", "starting_structure": "a calculated one, made by putting other elements into a structure from the Materials Project or the Crystallography Open Database and relaxing it with the learned potential PET-OMat"}, "ground_state": {"method": "r²SCAN", "program": "dft", "energy_above_hull_meV_per_atom": 137}, "notes_on_the_results": {"notes": ["By their coarse meshes of k-points, the list's energies can be several meV off.", "The polarisation is averaged over about 0.1 eV, and is negative since it favours the minority spin.", "The crystal's relaxation began in space group P-31m with 9 atoms in the primitive cell, and didn't keep that symmetry.", "Spins are parallel out to 2.71 Å, and opposed in all of the Fe1–Fe2 pairs at 2.73 Å and in none of the Fe2–Fe2 pairs at 2.77 Å. The pairs that N bridges at over 140° are Fe–N–Fe at 3.93 Å (173 to 179°), 2/3 opposed.", "This is the lowest state found from 19 collinear starts. The list's distances and energies, per Fe, are from rougher runs with fewer k-points, on the structure relaxed from parallel spins. With the two compared states relaxed and with the full k-points, this state lies 42 meV per Fe below parallel spins. The order that is lowest in the list ends 22 meV per Fe above this one. The list leaves out further states, from +1.1 up.", "This order ends lower than in the list, after a relaxation that strains the crystal by up to 2.9% and shifts atoms by up to 0.07 Å."]}}